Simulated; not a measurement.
{"formula": "La3MgSn12", "space_group": "P4/mmm", "property": "relaxed structure and formation energy", "method": {"name": "r²SCAN", "program": "dft", "known_error": "On alloys and other crystals with few anions or none in our tests, it missed measured formation enthalpies by 0.05 eV per atom and volumes by 1.5% on average. Its competing phases and elements may have used any of our builds. Put on one zero, their energies agreed within 0.13 meV per atom in nine of ten, but about one magnetic run in fifty ended in another state."}, "notes": ["A learned potential took the relaxation's first steps, and DFT finished it. No distortion of lower symmetry was looked for, except any that an order of spins or orbitals brings, so the crystal may be unstable against one.", "The values with spin–orbit coupling rest on a further run, with no atom moved. All the others leave it out.", "The hull is built from a list of measured and predicted phases of these elements, in the same method. Most of those were relaxed by a learned potential and then loosely by DFT, which in a few left the potential's cell as it was.", "The states at the Fermi level are averaged over about 0.1 eV.", "A label such as La1 counts that element's sites, in the structure's order.", "The formation energy is relative to double hcp La, hcp Mg and grey Sn.", "Our list of phases has no other structure of this formula, so none was compared.", "r²SCAN puts grey tin, the reference for Sn, about 0.1 eV per atom too far below white tin, the metal (against the real difference in Mehl et al., arXiv:2010.07168). So a metal's formation energy can be about 0.1 eV too high for each Sn atom, as our fit to measured intermetallics also finds, with a wide scatter. That changes its energy above the hull only where elemental Sn is a competing phase."], "values": {"formation_energy_eV_per_atom": -0.389, "energy_above_hull_meV_per_atom": 56, "cohesive_energy_eV_per_atom": 3.68, "band_gap_eV": 0.0, "states_at_fermi_level_per_eV_per_atom": 0.54, "unenhanced_sommerfeld_coefficient_mJ_per_K2_per_mol_of_atoms": 1.27, "density_g_per_cm3": 7.14, "volume_Å3_per_atom": 27.1, "magnetic_order": "none", "formation_energy_with_spin_orbit_eV_per_atom": -0.388, "band_gap_with_spin_orbit_eV": 0.0, "states_at_fermi_level_with_spin_orbit_per_eV_per_atom": 0.56, "dimensions_of_bonding": 3, "is_polar": false, "nearest_neighbours_Å": {"Mg–Sn": 3.24, "Sn–Sn": 3.24, "La–Sn": 3.35}, "neighbours": {"La1 and La2": "12 Sn at 3.35 to 3.48 Å [cuboctahedron]", "Mg": "12 Sn (8 at 3.24 and 4 at 3.38 Å) [cuboctahedron]", "Sn1, Sn3 and Sn4": "4 La at 3.35 to 3.39 Å and 8 Sn at 3.38 to 3.43 Å [cuboctahedron]", "Sn2": "8 Sn at 3.24 Å and 4 Mg at 3.38 Å", "Sn5": "2 Mg at 3.24 Å, 8 Sn (2 at 3.24, 4 at 3.38 and 2 at 3.43 Å) and 2 La at 3.48 Å [cuboctahedron]"}, "lowest_mixture_of_other_formulas": [{"formula": "La2Sn5", "space_group": "Cmmm", "share_of_atoms": 0.656, "formation_energy_eV_per_atom": -0.641, "structure_is_from": "the Materials Project"}, {"formula": "Sn", "share_of_atoms": 0.25}, {"formula": "Mg2Sn", "space_group": "Fm-3m", "share_of_atoms": 0.094, "formation_energy_eV_per_atom": -0.26, "structure_is_from": "the Materials Project"}], "energy_above_that_mixture_meV_per_atom": 56}, "structure": {"cell": {"a": 4.782, "c": 18.963}, "sites": [["La", "1a", 0, 0, 0], ["La", "2g", 0, 0, 0.2507], ["Mg", "1b", 0, 0, 0.5], ["Sn", "1c", 0.5, 0.5, 0], ["Sn", "1d", 0.5, 0.5, 0.5], ["Sn", "2h", 0.5, 0.5, 0.2547], ["Sn", "4i", 0, 0.5, 0.1267], ["Sn", "4i", 0, 0.5, 0.3844]], "relaxed_in": "r²SCAN", "before_relaxation": {"source": "a calculated one from the Alexandria database", "space_group": "P4/mmm", "cell": {"a": 4.775, "c": 19.172}, "sites": [["La", "1a", 0, 0, 0], ["La", "2g", 0, 0, 0.2496], ["Mg", "1b", 0, 0, 0.5], ["Sn", "1c", 0.5, 0.5, 0], ["Sn", "1d", 0.5, 0.5, 0.5], ["Sn", "2h", 0.5, 0.5, 0.2546], ["Sn", "4i", 0, 0.5, 0.1261], ["Sn", "4i", 0, 0.5, 0.3827]]}}, "notes_on_the_results": {"notes": ["The relaxed crystal is itself among the listed phases, one from Alexandria.", "No moments survive from a start with parallel spins."]}, "run_times": {"relaxation_and_ground_state": ["The learned potential PET-MAD, first guess at the structure, which DFT may not use (16 atoms): 11 s on 4 vCPUs (AMD EPYC).", "r²SCAN single point, 3 runs (16 atoms): from 15 s (72 k-points, light settings) to 29 s (72 k-points, spin-polarised, light settings) on 4 vCPUs, summing to 63 s.", "r²SCAN relaxation, 3 runs (16 atoms): from 11 s (98 k-points, 3 steps) to 24 s (484 k-points, 4 steps) on 16 vCPUs, summing to 51 s.", "r²SCAN single point with band energies (16 atoms, 128 k-points, bands at 75 k-points): 30 s on 16 vCPUs (Intel Xeon).", "r²SCAN single point with density of states (16 atoms, 50 k-points, 400-point k-mesh for the density of states): 22 s on 16 vCPUs (Intel Xeon).", "r²SCAN+SOC single point with density of states (16 atoms, 50 k-points, 400-point k-mesh for the density of states): 60 s on 16 vCPUs (Intel Xeon).", "Together these used 48 vCPU-minutes."]}}